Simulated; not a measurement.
{"material": "HfO2 with Al on 3.12% of the cation sites and P on 3.12% of the cation sites, stress-free", "wanted": "its permittivity, stiffness and piezoelectric constants", "series": ["HfO2 with 1 Al on cation sites and 1 X on cation sites, in a cell of 32 formula units, stress-free: the element X changes", "Fluorite oxides with 1 Al on cation sites and 1 P on cation sites, in a cell of 32 formula units, stress-free: the host changes", "HfO2 with 1 X on cation sites and 1 P on cation sites, in a cell of 32 formula units, stress-free: the element X changes", "HfO2 with n Al on cation sites and n P on cation sites, in a cell of 32 formula units, stress-free: the number n changes"], "method": "Plane-wave PAW DFT in our DFT code, at 0 K, in a neutral periodic cell of 32 formula units, Hf30AlPO64, with a smooth cutoff centred at 570 eV (510 in HSE06). Structures were searched with the learned potential PET-MAD, and relaxed on the forces of r²SCAN+rVV10. The cations are in one fixed quasi-random arrangement. The search for the tetragonal phase leans against forms in which Hf and Zr lose their eighth bond, so such a form can lie lower. The cell's edges are relaxed and its angles held, but for the monoclinic one. Values in r²SCAN, PBEsol, LDA and HSE06 are each relaxed again in that functional, on its own lattice. Gaps are between the last filled and the first empty level on four k-points that include Γ, after a search for lower electronic states. Optical permittivities and Born charges are by perturbation theory, on k-points that our DFT code refines. The ions' harmonic response, the stiffness and the Berry phases are by finite differences on the k-point (¼, ¼, ¼), and in HSE06 on those four points.", "definitions": "Permittivities are relative and at fixed strain, stiffnesses are at fixed field, and piezoelectric constants are the proper ones. All are those of one domain, with no part from moving walls, hopping defects or a change of phase. Axes 1, 2 and 3 are x, y and z, which lie along or near each cell's a, b and c. In the polar phase a is the long axis, and c points along the polarisation as counted from the fluorite structure. The tetragonal phase has a cell like the fluorite's, and its fourfold axis is that of its largest shift, which is usually a. d33f is along c, with the plane across it clamped. A mean is a third of the trace. The effective polar frequency is that at which one vibration with all the Born charges' strength would give the ions' part of the permittivity. The shifts are means along axis 3, for a field or a strain along it, and linearity is tested only there. Coordinations are Hoppe's effective ones.", "known_errors": ["Mean errors of r²SCAN+rVV10 against measurements at room temperature, with marks that were set beforehand: monoclinic and polar fluorites' static permittivity, 17% on 4 values (mark 25%); bulk yttria-stabilised zirconia's static permittivity, 21% on 4 values (mark 20%) and 44% on 1 change with doping, which misses; doped tetragonal and cubic films' static permittivity, 41% on 6 values (mark 25%), which misses; yttria-stabilised zirconia's optical permittivity, 9% on 1 value (mark 10%).", "For HfO2 and its alloys alone, the sizes were off by these amounts: static permittivity −31 to +145% (8 values).", "For ZrO2 and its alloys alone, the sizes were off by these amounts: static permittivity −11 to +27% (6 values); optical permittivity +9% (1 value).", "Laboratories differ by up to about half on these permittivities. Stiffnesses, piezoelectric constants, strained films and uncompensated vacancies weren't checked against measurements.", "Against denser k-meshes, in one or two doped cells, the semilocal permittivities, stiffnesses and e33 moved by 0.2% at most, and the shears' e by under 2%, but the one k-point splits tetragonal HfO2's two equal principal values by up to 6%.", "In 16 polar cells VASP, along our DFT code's patterns of shifts, differed on average by 2.9% in the ions' part of ε33, 3.7% in e33 and 0.6% in C33.", "In 3 doped hafnias, the standard deviation between two or three quasi-random arrangements was 0 to 2% in the monoclinic phase's mean static permittivity, 1 to 5% in the polar one's, 18 to 39% in the tetragonal one's and 7 to 43% in e33.", "In 5 doped zirconias, the standard deviation between two or three quasi-random arrangements was 0 to 1% in the monoclinic phase's mean static permittivity, 1 to 10% in the polar one's, 2 to 7% in the tetragonal one's and 3 to 32% in e33."], "doubts": ["Some of these results are doubtful; see the notes after them."], "phases": {"polar orthorhombic (Pca2₁)": {"mean_static_permittivity": {"r²SCAN+rVV10": 21.9, "r²SCAN": 23.0, "PBEsol": 23.3, "LDA": 21.8, "HSE06": 22.6}, "static_permittivity_11_22_33": {"r²SCAN+rVV10": [18.6, 23.2, 24.0], "r²SCAN": [19.1, 24.4, 25.7], "PBEsol": [19.8, 25.0, 25.0], "LDA": [19.0, 23.5, 23.0], "HSE06": [18.5, 23.6, 25.7]}, "mean_optical_permittivity": {"r²SCAN+rVV10": 4.62, "r²SCAN": 4.6, "PBEsol": 5.02, "LDA": 5.05, "HSE06": 4.32}, "e33_C_per_m2": {"r²SCAN+rVV10": -1.44, "r²SCAN": -1.49, "PBEsol": -1.36, "LDA": -1.43, "HSE06": -1.59}, "e31_C_per_m2": {"r²SCAN+rVV10": -2.15, "r²SCAN": -2.65, "PBEsol": -2.08, "LDA": -1.67, "HSE06": -2.82}, "e32_C_per_m2": {"r²SCAN+rVV10": -1.66, "r²SCAN": -1.79, "PBEsol": -1.61, "LDA": -1.51, "HSE06": -1.82}, "e15_C_per_m2": {"r²SCAN+rVV10": -0.3, "r²SCAN": -0.4, "PBEsol": -0.29, "LDA": -0.19, "HSE06": -0.43}, "e24_C_per_m2": {"r²SCAN+rVV10": 0.73, "r²SCAN": 0.69, "PBEsol": 0.78, "LDA": 0.82, "HSE06": 0.59}, "d33_pm_per_V": {"r²SCAN+rVV10": -1.6, "r²SCAN": -1.5, "PBEsol": -1.5, "LDA": -2.0, "HSE06": -1.8}, "d31_pm_per_V": {"r²SCAN+rVV10": -5.1, "r²SCAN": -7.8, "PBEsol": -5.2, "LDA": -3.1, "HSE06": -9.0}, "d32_pm_per_V": {"r²SCAN+rVV10": -2.2, "r²SCAN": -2.1, "PBEsol": -2.2, "LDA": -2.1, "HSE06": -1.9}, "d15_pm_per_V": {"r²SCAN+rVV10": -4.0, "r²SCAN": -6.1, "PBEsol": -4.1, "LDA": -2.5, "HSE06": -7.2}, "d24_pm_per_V": {"r²SCAN+rVV10": 8.5, "r²SCAN": 8.2, "PBEsol": 9.9, "LDA": 9.9, "HSE06": 6.8}, "d33f_pm_per_V": {"r²SCAN+rVV10": -3.78, "r²SCAN": -3.99, "PBEsol": -3.74, "LDA": -3.76, "HSE06": -4.25}, "C11_C22_C33_GPa": {"r²SCAN+rVV10": [337, 374, 382], "r²SCAN": [299, 369, 378], "PBEsol": [323, 355, 364], "LDA": [368, 374, 381], "HSE06": [281, 371, 377]}, "C23_C13_C12_GPa": {"r²SCAN+rVV10": [132, 106, 128], "r²SCAN": [128, 91, 113], "PBEsol": [127, 105, 124], "LDA": [135, 122, 144], "HSE06": [126, 81, 106]}, "C44_C55_C66_GPa": {"r²SCAN+rVV10": [85, 78, 117], "r²SCAN": [83, 67, 109], "PBEsol": [79, 72, 110], "LDA": [83, 84, 121], "HSE06": [85, 62, 107]}, "Hill_bulk_and_shear_moduli_GPa": {"r²SCAN+rVV10": [201, 102], "r²SCAN": [187, 96], "PBEsol": [194, 96], "LDA": [213, 104], "HSE06": [180, 95]}, "gap_eV": {"r²SCAN+rVV10": 4.79, "r²SCAN": 4.83, "PBEsol": 4.2, "LDA": 4.13, "HSE06": 6.0}, "lattice_constants_A": {"r²SCAN+rVV10": [5.244, 5.01, 5.041], "r²SCAN": [5.265, 5.023, 5.056], "PBEsol": [5.24, 5.01, 5.04], "LDA": [5.188, 4.968, 4.995], "HSE06": [5.267, 5.027, 5.059]}, "what_explains_them_in_r²SCAN+rVV10": {"volume_per_cation_site_A3": 33.11, "density_g_per_cm3": 10.089, "by_element": {"Al": {"coordination": 5.0, "bond_A": 1.937, "bader_charge_e": 2.59, "mean_born_charge_e": 3.41, "shift_against_O_pm_per_MV_per_cm": 0.61, "shift_against_O_pm_per_percent_of_strain": -0.68}, "Hf": {"coordination": 6.5, "bond_A": 2.121, "bader_charge_e": 2.73, "mean_born_charge_e": 5.18, "shift_against_O_pm_per_MV_per_cm": 0.85, "shift_against_O_pm_per_percent_of_strain": -1.04}, "P": {"coordination": 4.0, "bond_A": 1.57, "bader_charge_e": 3.83, "mean_born_charge_e": 4.15, "shift_against_O_pm_per_MV_per_cm": -0.35, "shift_against_O_pm_per_percent_of_strain": -0.72}, "O": {"coordination": 3.1, "bond_A": 2.078, "bader_charge_e": -1.38, "mean_born_charge_e": -2.55}}, "largest_shear_stress_that_the_held_shape_leaves_GPa": 2.6, "anions'_mean_polar_shift_A": 0.242, "effective_polar_frequency_per_cm": 301, "ions'_part_of_the_permittivity_33": {"linear": 19.4, "between fields of ±1 MV/cm": 19.4}, "with_the_ions_clamped": {"e33_C_per_m2": 0.55, "C33_GPa": 455}, "ions'_part_of_e33_C_per_m2": {"linear": -1.99, "between strains of ±0.5%": -1.99}}}, "tetragonal (P4₂/nmc)": {"mean_static_permittivity": {"r²SCAN+rVV10": 37.3, "r²SCAN": 37.8, "PBEsol": 37.7, "LDA": 33.6, "HSE06": 35.6}, "static_permittivity's_principal_values": {"r²SCAN+rVV10": [20.6, 40.7, 50.8], "r²SCAN": [20.9, 43.5, 48.9], "PBEsol": [22.0, 40.4, 50.6], "LDA": [21.2, 38.2, 41.3], "HSE06": [21.0, 41.1, 44.9]}, "mean_optical_permittivity": {"r²SCAN+rVV10": 4.65, "r²SCAN": 4.62, "PBEsol": 5.05, "LDA": 5.07, "HSE06": 4.35}, "Hill_bulk_and_shear_moduli_GPa": {"r²SCAN+rVV10": [219, 53]}, "gap_eV": {"r²SCAN+rVV10": 4.9, "r²SCAN": 4.94, "PBEsol": 4.35, "LDA": 4.31, "HSE06": 6.12}, "lattice_constants_A": {"r²SCAN+rVV10": [5.176, 5.04, 5.041], "r²SCAN": [5.197, 5.052, 5.052], "PBEsol": [5.169, 5.041, 5.041], "LDA": [5.113, 4.999, 5.0], "HSE06": [5.19, 5.054, 5.053]}, "share_of_Hf_and_Zr_with_eight_bonds_of_those_that_vacancies_allow": {"r²SCAN+rVV10": 0.57, "r²SCAN": 0.53, "PBEsol": 0.57, "LDA": 0.57, "HSE06": 0.53}, "what_explains_them_in_r²SCAN+rVV10": {"volume_per_cation_site_A3": 32.88, "density_g_per_cm3": 10.159, "by_element": {"Al": {"coordination": 4.8, "bond_A": 1.887, "bader_charge_e": 2.59, "mean_born_charge_e": 3.29, "shift_against_O_pm_per_MV_per_cm": 0.82}, "Hf": {"coordination": 6.5, "bond_A": 2.124, "bader_charge_e": 2.74, "mean_born_charge_e": 5.22, "shift_against_O_pm_per_MV_per_cm": 1.77}, "P": {"coordination": 4.0, "bond_A": 1.56, "bader_charge_e": 3.88, "mean_born_charge_e": 4.16, "shift_against_O_pm_per_MV_per_cm": 0.53}, "O": {"coordination": 3.1, "bond_A": 2.078, "bader_charge_e": -1.38, "mean_born_charge_e": -2.57}}, "largest_shear_stress_that_the_held_shape_leaves_GPa": 1.4, "anions'_mean_tetragonal_shift_along_a_b_c_A": [0.3, 0.02, 0.08], "effective_polar_frequency_per_cm": 219, "ions'_part_of_the_permittivity_33": {"linear": 41.1, "between fields of ±1 MV/cm": 40.9}}}, "monoclinic (P2₁/c)": {"mean_static_permittivity": {"r²SCAN+rVV10": 17.5, "r²SCAN": 18.0, "PBEsol": 18.5, "LDA": 17.5, "HSE06": 17.6}, "static_permittivity's_principal_values": {"r²SCAN+rVV10": [14.9, 18.2, 19.5], "r²SCAN": [15.4, 18.8, 20.0], "PBEsol": [15.7, 19.1, 20.5], "LDA": [14.9, 18.2, 19.6], "HSE06": [15.2, 18.3, 19.3]}, "mean_optical_permittivity": {"r²SCAN+rVV10": 4.48, "r²SCAN": 4.45, "PBEsol": 4.85, "LDA": 4.88, "HSE06": 4.18}, "Hill_bulk_and_shear_moduli_GPa": {"r²SCAN+rVV10": [214, 95]}, "gap_eV": {"r²SCAN+rVV10": 4.62, "r²SCAN": 4.67, "PBEsol": 4.02, "LDA": 3.94, "HSE06": 5.83}, "lattice_constants_A": {"r²SCAN+rVV10": [5.308, 5.106, 5.111], "r²SCAN": [5.328, 5.124, 5.117], "PBEsol": [5.304, 5.106, 5.116], "LDA": [5.25, 5.059, 5.079], "HSE06": [5.329, 5.135, 5.114]}, "what_explains_them_in_r²SCAN+rVV10": {"angles_deg": [90.0, 90.0, 98.7], "volume_per_cation_site_A3": 34.23, "density_g_per_cm3": 9.758, "by_element": {"Al": {"coordination": 5.7, "bond_A": 1.953, "bader_charge_e": 2.6, "mean_born_charge_e": 3.45, "shift_against_O_pm_per_MV_per_cm": 0.83}, "Hf": {"coordination": 6.5, "bond_A": 2.117, "bader_charge_e": 2.72, "mean_born_charge_e": 5.12, "shift_against_O_pm_per_MV_per_cm": 0.55}, "P": {"coordination": 4.0, "bond_A": 1.559, "bader_charge_e": 3.85, "mean_born_charge_e": 4.15, "shift_against_O_pm_per_MV_per_cm": -0.22}, "O": {"coordination": 3.2, "bond_A": 2.077, "bader_charge_e": -1.38, "mean_born_charge_e": -2.52}}, "largest_shear_stress_that_the_held_shape_leaves_GPa": 1.0, "effective_polar_frequency_per_cm": 341, "ions'_part_of_the_permittivity_33": {"linear": 13.6, "between fields of ±1 MV/cm": 13.6}}}}, "changes": {"from": "HfO2, stress-free", "the polar phase's mean static permittivity": {"r²SCAN+rVV10": 1.0, "r²SCAN": 1.4, "PBEsol": 1.0, "LDA": 0.7, "HSE06": 1.8, "methods_agree_on_the_sign": "yes"}, "the polar phase's e33, in C/m²": {"r²SCAN+rVV10": -0.04, "r²SCAN": -0.22, "PBEsol": -0.02, "LDA": 0.04, "HSE06": -0.29, "methods_agree_on_the_sign": "no"}, "the polar phase's d33 with its plane clamped, in pm/V": {"r²SCAN+rVV10": -0.36, "r²SCAN": -0.89, "PBEsol": -0.32, "LDA": -0.12, "HSE06": -1.14, "methods_agree_on_the_sign": "yes"}, "the tetragonal phase's mean static permittivity": {"r²SCAN+rVV10": -42.3, "r²SCAN": -84.3, "PBEsol": -47.7, "LDA": -22.6, "HSE06": -45.7, "methods_agree_on_the_sign": "yes"}, "the monoclinic phase's mean static permittivity": {"r²SCAN+rVV10": 0.2, "r²SCAN": 0.4, "PBEsol": 0.3, "LDA": 0.0, "HSE06": 0.6, "methods_agree_on_the_sign": "too close to tell"}}, "r²SCAN+rVV10_structure_of_the_polar_phase": {"cell_A": [[10.488, 0.0, 0.0], [0.0, 10.02, 0.0], [0.0, 0.0, 10.082]], "fractional_positions": {"Al": "0.9747 0.0032 0.9891", "Hf": "0.9825 0.9895 0.5008; 0.0153 0.7622 0.7529; 0.0150 0.7587 0.2432; 0.9776 0.4750 0.9968; 0.9959 0.4859 0.4954; 0.0140 0.2517 0.7525; 0.0166 0.2479 0.2449; 0.7677 0.9860 0.7538; 0.7692 0.0000 0.2419; 0.7404 0.7564 0.0049; 0.7296 0.7719 0.4923; 0.7687 0.4908 0.2555; 0.7337 0.2580 0.0021; 0.7473 0.2639 0.5125; 0.4901 0.9884 0.0029; 0.4862 0.9985 0.5067; 0.5071 0.7548 0.7470; 0.5181 0.7577 0.2498; 0.4814 0.4859 0.0085; 0.4762 0.5021 0.4951; 0.5150 0.2539 0.7622; 0.5216 0.2589 0.2624; 0.2620 0.9883 0.7590; 0.2697 0.9859 0.2506; 0.2291 0.7524 0.0010; 0.2293 0.7584 0.5010; 0.2664 0.4871 0.7533; 0.2614 0.4862 0.2480; 0.2319 0.2474 0.0021; 0.2367 0.2501 0.4982", "P": "0.7696 0.5429 0.7136", "O": "0.8593 0.8344 0.8644; 0.8812 0.8503 0.6182; 0.8624 0.8568 0.3649; 0.8975 0.8634 0.1110; 0.9003 0.5597 0.7918; 0.8110 0.5942 0.5724; 0.9322 0.5919 0.3253; 0.8172 0.5853 0.0694; 0.8789 0.3248 0.8860; 0.9070 0.3472 0.6124; 0.8672 0.3556 0.3747; 0.8825 0.3538 0.1307; 0.9363 0.0735 0.8202; 0.8192 0.0893 0.5780; 0.9331 0.0895 0.3261; 0.8237 0.0881 0.0652; 0.6135 0.8749 0.8762; 0.6312 0.8989 0.6257; 0.6139 0.8986 0.3747; 0.6432 0.8868 0.1267; 0.6849 0.6410 0.7934; 0.5647 0.6656 0.5640; 0.6826 0.6597 0.3214; 0.5702 0.6552 0.0686; 0.5989 0.3714 0.8992; 0.6885 0.4177 0.6742; 0.6204 0.3968 0.4005; 0.6330 0.3926 0.1414; 0.6786 0.1450 0.8321; 0.5745 0.1727 0.5792; 0.6892 0.1623 0.3312; 0.5737 0.1467 0.0918; 0.3601 0.8511 0.8765; 0.3817 0.8582 0.6274; 0.3670 0.8535 0.3785; 0.3952 0.8550 0.1255; 0.4311 0.5897 0.8275; 0.3161 0.5963 0.5770; 0.4302 0.5882 0.3155; 0.3125 0.5851 0.0734; 0.3582 0.3516 0.8787; 0.4037 0.3669 0.6319; 0.3648 0.3582 0.3797; 0.3838 0.3473 0.1312; 0.4322 0.0869 0.8286; 0.3234 0.0937 0.5838; 0.4324 0.0942 0.3328; 0.3212 0.0840 0.0726; 0.1043 0.8956 0.8921; 0.1304 0.8898 0.6354; 0.1138 0.8912 0.3809; 0.1526 0.8703 0.1408; 0.1696 0.6541 0.8222; 0.0641 0.6562 0.5763; 0.1794 0.6506 0.3286; 0.0617 0.6475 0.0673; 0.1142 0.3949 0.8701; 0.1480 0.3880 0.6207; 0.1157 0.3857 0.3705; 0.1307 0.3838 0.1209; 0.1830 0.1576 0.8229; 0.0741 0.1493 0.5708; 0.1850 0.1544 0.3201; 0.0668 0.1386 0.0704"}}, "notes_on_the_results": {"doubts": ["Of two searches for the stress-free polar phase, before any neutral vacancy was added, the less distorted cell was kept, which lay 8% of the way to another phase or variant. The other, at 29%, was 9 meV per formula unit lower in r²SCAN+rVV10.", "In every method the tetragonal cell has distorted with the cell's own period, and only 53 to 57% of the Hf and Zr that could have eight bonds keep them. That can halve its permittivity."]}, "run_times": ["one phase's search with PET-MAD, and its r²SCAN+rVV10 relaxations in our DFT code, 6 runs (96 atoms): 166 to 617 s each on 8 vCPUs (AMD EPYC, Intel Xeon).", "r²SCAN+rVV10 relaxations and responses to fields and strains, for 3 phases, in our DFT code (96 atoms): 3,812 s on 16 vCPUs (AMD EPYC).", "the phases relaxed again in r²SCAN, in our DFT code, with steps from PET-MAD (96 atoms): 333 s on 8 vCPUs (Intel Xeon).", "r²SCAN relaxations and responses to fields and strains, for 3 phases, in our DFT code (96 atoms): 2,767 s on 16 vCPUs (Intel Xeon).", "the phases relaxed again in PBEsol, in our DFT code, with steps from PET-MAD (96 atoms): 159 s on 8 vCPUs (Intel Xeon).", "PBEsol relaxations and responses to fields and strains, for 3 phases, in our DFT code (96 atoms): 1,791 s on 16 vCPUs (AMD EPYC).", "the phases relaxed again in LDA, in our DFT code, with steps from PET-MAD (96 atoms): 173 s on 8 vCPUs (AMD EPYC).", "LDA relaxations and responses to fields and strains, for 3 phases, in our DFT code (96 atoms): 1,652 s on 16 vCPUs (AMD EPYC).", "HSE06 relaxations and responses to fields and strains, for 3 phases, in our DFT code (96 atoms): 503 s on one H100."]}